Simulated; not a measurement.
{"formula": "Dy2Se3", "space_group": "Pnma", "property": "Bader charges", "method": {"name": "r²SCAN, with Bader's analysis of the density", "program": "our DFT code", "known_error": "In our tests on ten compounds of lanthanides with 4f in the core, our DFT code's charge on the lanthanide was 0.03 to 0.08 e higher than VASP's, and no other element's differed by more."}, "notes": ["A Bader charge is not an oxidation state: in a salt it's usually smaller, and in an alloy it also counts how the atoms share the space.", "Our own script averages the atoms' charges, and gives any maximum of the density on a bond between two like atoms of a non-metal or metalloid to those atoms.", "The remaining notes are on the crystal's structure and ground state.", "A real form can lie above another if it is made at high pressure or temperature. DFT can also misrank two forms, as r²SCAN puts rutile above anatase, and hcp Co above bcc.", "Dy is calculated as trivalent, with its 4f electrons held in the core, so their moment and levels are left out. Its PAW file is pslibrary's, regenerated with an added f projector that was set by agreement with VASP."], "values": {"mean_charges_e": {"Dy": 1.88, "Se": -1.25}, "mean_basin_volumes_Å3": {"Dy": 16.3, "Se": 29.8}}, "structure": {"cell": {"a": 11.095, "b": 4.008, "c": 10.974}, "sites": [["Dy", "4c", 0.0128, 0.25, 0.1871], ["Dy", "4c", 0.1931, 0.25, 0.5022], ["Se", "4c", 0.1186, 0.25, 0.944], ["Se", "4c", 0.2741, 0.25, 0.1947], ["Se", "4c", 0.4546, 0.25, 0.8738]], "relaxed_in": "r²SCAN", "starting_structure": "a calculated one from the Materials Project"}, "ground_state": {"method": "r²SCAN", "program": "our DFT code", "energy_above_hull_meV_per_atom": 25, "magnetic_order_without_4f_moments": "none"}, "notes_on_the_results": {"notes": ["The remaining notes are on the crystal's structure and ground state.", "The crystal lies 25 meV per atom above another structure of this formula, one built by analogy with a form of Y₂Se₃, in space group Fddd.", "At its size, the gap in r²SCAN is typically 20 to 40% too narrow, by our tests, and can be under half the real one."]}, "run_times": {"this_property": ["Our DFT code, r²SCAN single point with Bader charges (20 atoms, 90 k-points): 49 s on 4 vCPUs (AMD EPYC)."]}}